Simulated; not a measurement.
{"formula": "Sc2AgC", "space_group": "R-3m", "property": "electric field gradients and quadrupole couplings", "method": {"name": "r²SCAN", "program": "dft", "known_error": "In our tests on 74 crystals, none a known magnet or with a U, 83 quadrupole couplings lay typically 10% from the measured ones, but small ones can be far off, and in four salts with nearly degenerate d orbitals Fe's Mössbauer splittings were mostly 1.6 to 3 times too large."}, "notes": ["The gradients are for atoms at rest. Vzz is the tensor's principal value of largest size. A coupling is the size of eQVzz/h, for the isotope's tabulated quadrupole moment Q (Stone, IAEA, INDC(NDS)-0833, 2021).", "The gradients are those of the magnetic state, whose order, uneven filling of the orbitals or slight distortion can give a site a gradient or an asymmetry that the structure's symmetry forbids. Where it makes a site's atoms differ, the largest is given. An NQR line leaves out the hyperfine field of that order, which would split it.", "The remaining notes are on the crystal's structure and ground state.", "r²SCAN can give a metal moments that are too large, or that the real one lacks, and can choose the wrong order."], "caution": "Some of these results are doubtful; see the notes after them.", "values": {"sites": {"Sc": {"Vzz_1e21_V_per_m2": 1.73, "asymmetry": 0.0, "Vzz_axis": "along c", "isotope": "45Sc", "quadrupole_coupling_size_MHz": 9.2, "highest_NQR_line_MHz": 1.97}, "Ag": {"Vzz_1e21_V_per_m2": -0.26, "asymmetry": 0.0}, "C": {"Vzz_1e21_V_per_m2": 0.59, "asymmetry": 0.0}}}, "structure": {"cell": {"a": 3.331, "c": 21.5}, "sites": [["Sc", "6c", 0, 0, 0.2237], ["Ag", "3a", 0, 0, 0], ["C", "3b", 0, 0, 0.5]], "relaxed_in": "r²SCAN", "starting_structure": "a calculated one from the Alexandria database"}, "ground_state": {"method": "r²SCAN", "program": "dft", "energy_above_hull_meV_per_atom": 54, "magnetic_order": "ferromagnetic", "kind_of_order_is_decided_in_this_method": false}, "notes_on_the_results": {"notes": ["At Ag and C, a coarser mesh of k-points may change the gradient by up to a quarter, or by 0.04 × 10²¹ V/m² where it is small."]}, "run_times": {"this_property": ["r²SCAN single point with electric field gradients, 2 runs (4 atoms, spin-polarised): 67 s (6,250 k-points) and 2.4 min (17,150 k-points) on 16 vCPUs (Intel Xeon)."]}}